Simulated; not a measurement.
{"formula": "Mg2Ta2VO8", "space_group": "C2/c", "property": "lattice thermal conductivity", "of": {"temperature_K": 300}, "method": {"name": "the phonons' Boltzmann equation with three-phonon, four-phonon and isotope scattering but none by spins, and wave-like tunnelling between branches, on forces from r²SCAN+U", "program": "The DFT code, phono3py 4.13 and FourPhonon 1.3, with our own scripts for the force constants", "known_error": "In our test of r²SCAN near 300 K on 44 crystals that are bonded in three dimensions, it lay typically 13% above single crystals' measured values and 50% above polycrystals', and one in ten was off by a factor of 2. None of those was a metal or a magnet, or held hydrogen."}, "notes": ["Ta and V are ordered here on sites with like surroundings, over which a real sample may mix them at random. The conductivity is the ordered model's. Scattering by disorder is left out, so the disordered alloy's may be several times lower, above all where it mixes unlike masses.", "The conductivity is a mean over directions, for the perfect lattice as it is at 0 K, whether or not that survives to this temperature.", "The force constants were fitted to the forces in 70 randomly displaced supercells, with Born charges found by perturbation theory with PBEsol+U, on the crystal as relaxed in that, with a U of 2.4 eV on V.", "The forces are those of the antiferromagnetic state that was calculated, at 0 K. Heat that the spins carry is left out, and so is their scattering of phonons. That scattering would lower the lattice's part, above all where the spins are disordered. In our test at 300 K, MnF₂, MnO and MnTe, and NiO and Fe₂O₃ with a U, came out at 0.7 to 1.4 times their measured conductivities, but Cr₂O₃ at 3.4 times.", "The strongest bonds set the cubic forces' share, which says little of a loosely held atom.", "The carriers' medians are weighted by the heat that each mode carries, and that of the free path needn't be the product of the other two. These medians follow whichever modes still carry the heat, so more scattering can raise them.", "Branches are counted from the lowest at each wavevector.", "The phonons' mesh has 210 wavevectors, and a listed mode's share of the heat is that of all its equivalent wavevectors together. The modes nearest Γ also stand for the longer waves that the mesh misses, so their shares, and those of the lowest frequencies, depend on the mesh.", "Tunnelling between branches is in the conductivity, and is left out of the shares of the heat and of the medians.", "The heat capacity and the diffusivity too are the vibrations' alone.", "Wavevectors q are in the reciprocal axes of the conventional cell.", "The values leave out spin–orbit coupling.", "The remaining notes are on the crystal's structure and ground state.", "In our tests on oxides, the gap in r²SCAN with a U missed measured ones by 0.5 eV on average, and was about as often too wide as too narrow.", "r²SCAN+U can choose the wrong magnetic order, or give one to a crystal that really has none."], "caution": "The crystal's structure or ground state is in some doubt; see the notes after the results.", "values": {"conductivity_W_per_m_K": 5.7, "conductivity_by_axis_W_per_m_K": {"a": 4.8, "b": 5.5, "c": 6.8}, "isotopically_pure_conductivity_W_per_m_K": 5.7, "conductivity_in_100_nm_grains_W_per_m_K": 3.7, "conductivity_by_axis_within_one_100_nm_grain_W_per_m_K": {"a": 2.7, "b": 3.8, "c": 4.6}, "frequency_below_which_heat_is_carried_in_100_nm_grains_cm-1": {"50%": 71, "90%": 310}, "percent_of_heat_by_the_lowest_three_branches_in_100_nm_grains": 60, "lattice_thermal_diffusivity_mm2_per_s": 2.1, "isochoric_heat_capacity_MJ_per_m3_K": 2.75, "heat_carriers": {"median_free_path_nm": 50, "median_speed_km_per_s": 2.8, "median_lifetime_ps": 17, "percent_of_heat_capacity_that_carries_half_the_heat": 0.57}, "frequency_below_which_heat_is_carried_cm-1": {"50%": 55, "90%": 220}, "percent_of_heat_by_frequency_cm-1": {"0 to 50": 45, "50 to 100": 34, "100 to 150": 5, "150 to 200": 4, "200 to 250": 3, "250 to 300": 2, "300 to 350": 1, "350 to 400": 1, "over 400": 4}, "percent_of_heat_by_branch": {"1": 30, "2": 26, "3": 18, "4": 3, "5": 3, "6": 2, "7 to 78": 18}, "modes_that_carry_the_most_heat": [{"branch": 3, "at": "q = (1/3, 0, 0)", "equivalent_wavevectors": 2, "frequency_cm-1": 34, "speed_km_per_s": 5.8, "lifetime_ps": 75, "percent_of_heat": 6.3}, {"branch": 1, "at": "q = (0, 0, 1/7)", "equivalent_wavevectors": 2, "frequency_cm-1": 26, "speed_km_per_s": 2.9, "lifetime_ps": 81, "percent_of_heat": 3.4}, {"branch": 1, "at": "q = (1/3, 0, 0)", "equivalent_wavevectors": 2, "frequency_cm-1": 17, "speed_km_per_s": 3.1, "lifetime_ps": 120, "percent_of_heat": 3.1}, {"branch": 2, "at": "q = (1/3, 1/5, 0)", "equivalent_wavevectors": 4, "frequency_cm-1": 41, "speed_km_per_s": 3.0, "lifetime_ps": 36, "percent_of_heat": 3.1}, {"branch": 2, "at": "q = (0, 0, 1/7)", "equivalent_wavevectors": 2, "frequency_cm-1": 31, "speed_km_per_s": 3.1, "lifetime_ps": 58, "percent_of_heat": 2.9}, {"branch": 3, "at": "q = (0, 1/5, 0)", "equivalent_wavevectors": 2, "frequency_cm-1": 65, "speed_km_per_s": 5.0, "lifetime_ps": 18, "percent_of_heat": 2.8}, {"branch": 2, "at": "q = (0, 1/5, 0)", "equivalent_wavevectors": 2, "frequency_cm-1": 38, "speed_km_per_s": 3.0, "lifetime_ps": 45, "percent_of_heat": 2.6}, {"branch": 1, "at": "q = (1/3, 0, 1/7)", "equivalent_wavevectors": 2, "frequency_cm-1": 33, "speed_km_per_s": 2.9, "lifetime_ps": 74, "percent_of_heat": 2.5}], "heat_capacity_weighted_anharmonic_linewidth_percent_of_frequency": 1.5, "cubic_forces_at_classical_thermal_displacements_percent_of_harmonic": 15, "four_phonon_percent_of_heat_carrying_phonons_scattering": 5, "tunnelling_percent_of_conductivity": 8}, "structure": {"cell": {"a": 19.019, "b": 5.955, "c": 5.157, "beta": 89.65}, "sites": [["Mg", "8f", 0.2279, 0.1419, 0.2462], ["Ta", "8f", 0.1167, 0.3355, 0.7472], ["V", "4e", 0, 0.1418, 0.25], ["O", "8f", 0.0602, 0.1257, 0.5942], ["O", "8f", 0.0717, 0.3897, 0.083], ["O", "8f", 0.1869, 0.397, 0.4563], ["O", "8f", 0.1914, 0.146, 0.8834]], "relaxed_in": "r²SCAN+U (U = 1 eV on V)", "starting_structure": "a calculated one from the Materials Project"}, "ground_state": {"method": "r²SCAN+U", "program": "dft", "energy_above_hull_meV_per_atom": 12, "magnetic_order": "antiferromagnetic"}, "notes_on_the_results": {"notes": ["The conductivity would be 5% higher without four-phonon scattering, and unchanged in the relaxation-time approximation.", "Our own correction for the longest sound waves, which phono3py's mesh samples poorly, gives 14% of the conductivity.", "The grains' walls are taken to scatter every phonon. The conductivity in grains includes 0.48 W/(m K) of tunnelling, which was calculated again with the walls' scattering added to the modes' widths. The values by axis within one grain include tunnelling.", "Tunnelling isn't calculated again for the mean values without four-phonon scattering and with one isotope of each element, but is held at 0.48 W/(m K).", "By the fitted force constants, the lowest optical mode at Γ is 81 cm⁻¹, moving the atoms mostly along c, with 84% of its kinetic energy on Ta and 12% on O; and the lowest mode of the waves that double the cell, at the zone-boundary point q = (1, 0, 0), is 46 cm⁻¹, moving the atoms mostly along c, with 68% of its kinetic energy on Ta, 17% on O and 13% on V. A mode can be low because its atoms are heavy, so these shares needn't show which atom is held most loosely.", "A separate calculation of its harmonic spectrum, by frozen waves, found no imaginary mode at its own wavevectors.", "The remaining notes are on the crystal's structure and ground state.", "The lowest calculated mixture of competing phases rests on the fitted energy of V, with which that metal's compounds are usually off by 0.1 eV for each of its atoms, and seldom by over 0.3. Alloys and other metal-rich compounds of V are left out in r²SCAN+U, and one of them might lower the mixture."]}, "run_times": {"this_property": ["Drawing of randomly displaced supercells: 3 s on 4 vCPUs (AMD EPYC).", "r²SCAN+U single point, 74 runs (spin-polarised): from 37 s (78 atoms, 8 k-points) to 5.6 min (130 atoms, 12 k-points) on 16 vCPUs (Intel Xeon), summing to 2.5 h.", "PBEsol+U single point (26 atoms, 36 k-points, spin-polarised): 27 s on 4 vCPUs (AMD EPYC).", "PBEsol+U single point (26 atoms, 128 k-points, spin-polarised): 26 s on 16 vCPUs (AMD EPYC).", "PBEsol+U relaxation (26 atoms, 36 k-points, spin-polarised, 6 steps): 19 s on 16 vCPUs (AMD EPYC).", "PBEsol+U single point with band energies, 2 runs (26 atoms, 128 k-points, spin-polarised): 37 s (bands at 45 k-points) and 40 s (bands at 61 k-points) on 16 vCPUs (AMD EPYC).", "PBEsol+U DFPT permittivity and Born charges with their ground state (26 atoms, 48 k-points, further k-points of its own for the field's response, spin-polarised): 71 s on 16 vCPUs (Intel Xeon).", "phono3py and FourPhonon, phonon Boltzmann transport with three-phonon scattering and randomly sampled four-phonon processes, after a fit of force constants to given forces (26 atoms, 210 three-phonon q-points): 16 min on 16 vCPUs (AMD EPYC).", "Together these used 45 vCPU-hours."]}}